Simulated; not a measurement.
{"formula": "ScCoCuIn", "space_group": "F-43m", "property": "magnetic moments under pressure", "method": {"name": "r²SCAN, from cells of slightly less and more volume with the shape and atoms relaxed, at 0 K", "program": "dft", "known_error": "In our tests of r²SCAN on three strongly magnetic metals, the net moment's fall with pressure was within 12% of the measured one in two of them, but three times too small in YFe₂, and in 29 crystals whose d ln m/d ln V was 1 or more, another meta-GGA found no magnetic order in half, and typically differed by a factor of two in the rest."}, "notes": ["The remaining notes are on the crystal's structure and ground state.", "r²SCAN puts the magnetic metals Cr, Fe and Co too low in energy beside many of their compounds, so one that has been made can seem unstable, most of all where that element is among its competing phases.", "r²SCAN can give a metal moments that are too large, or that the real one lacks, and can choose the wrong order."], "structure": {"cell": {"a": 6.35}, "sites": [["Sc", "4a", 0, 0, 0], ["Co", "4c", 0.25, 0.25, 0.25], ["Cu", "4d", 0.75, 0.75, 0.75], ["In", "4b", 0.5, 0.5, 0.5]], "relaxed_in": "r²SCAN", "starting_structure": "a calculated one from the Open Quantum Materials Database"}, "values": {"log_moment_slope_with_log_volume": 0.68, "hydrostatic_bulk_modulus_GPa": 107}, "ground_state": {"method": "r²SCAN", "program": "dft", "energy_above_hull_meV_per_atom": 46, "magnetic_order": "antiferromagnetic"}, "notes_on_the_results": {"notes": ["With 2% less and more volume (steps of 0.02 in ln V), and the shape and atoms relaxed, in the same magnetic order, the pressure changes by +2.24 and −2.04 GPa, which is a bulk modulus of 107 GPa.", "The integral of the spin density's size, which is 0.51 μB per atom, changes by −1.40% when squeezed and by +1.33% when stretched, so d ln m/d ln V is 0.68."]}, "run_times": {"this_property": ["r²SCAN relaxation in a fixed cell, 5 runs (8 atoms, 720 k-points, spin-polarised, 1 step): 20 to 24 s each on 16 vCPUs (Intel Xeon), summing to 1.8 min."]}}